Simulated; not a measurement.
{"material": "amorphous Sr₀.₈Si₀.₂O₁.₂ on monolayer MoS₂", "family": "amorphous insulators on monolayer channels", "design": {"channel": "MoS2", "host": "Sr", "guest": "Si", "share": 0.2, "nitrogen": 0}, "what": "one cell of amorphous Sr₀.₈Si₀.₂O₁.₂", "formula": "Sr36O54Si9", "method": "Quenched from the melt with the learned potential PET-MAD, which also gave the vibrations, and relaxed with its cell in r²SCAN (our DFT code). The gap with vibrations is from one snapshot, so its difference from the gap at rest is noisy. A gap is at Γ. It passes over one filled level for every 20 anions, and up to as many empty ones that are spread over fewer than ten atoms. Our DFT code is version 0.2.0, and VASP is version 6.6.1, in our patched build r10. PET-MAD gives forces in two ways, as the gradient of its energy and by a quicker direct prediction, which needn't agree with it. This cell was quenched with the gradient, and the glasses in the method's own check against measurements with the direct forces. The optical permittivity is from r²SCAN in VASP.", "check_against_measurements": {"summary": "This method failed its check, against 20 barriers for holes by photoemission on MoS₂ and WS₂ of one or more layers. A change of insulator was 1.31 eV off (root mean square), where 0.5 was allowed and predicting no change gives 1.28. The values were 1.0 eV off, and the worst, one each of TiO₂ and ZnO, 2.5 eV. Three changes of channel on silica were 0.95 eV off, against 0.57. Six conduction edges by internal photoemission were from 0.4 eV too low to 1.4 eV too high. These figures are from before hydrogen was tethered to the anions in the melt. The channel's gap, which the barrier for electrons subtracts, is unchecked, as are the density, the permittivity and the bonds.", "properties": {}}, "caveats": ["By our own rule, a cell is partly crystallised if its cations' strongest Bragg peak is over half a perfect crystal's. Glassy ones have 0.15 to 0.4 of it, and some lie between.", "The hybrid's gaps of these glasses can miss those of real films by about 2 eV either way. Silica's is 9.9 eV against a measured 8.9 (Afanas'ev and Stesmans, 2000)."], "quench_ps": 13.8, "partly_crystallised": false, "density_g_cm3": 4.113, "optical_permittivity_zz": 3.002, "gap_ev": {"r2scan": 3.406, "hse06": 4.369, "dielectric_dependent_pbe0": 5.824, "dielectric_dependent_pbe0_with_vibrations": 5.73}, "cations": {"Si": {"anions_around": 4.0, "median_bond_angstrom": 1.64}, "Sr": {"anions_around": 5.694, "median_bond_angstrom": 2.533}}, "largest_force_left_ev_angstrom": 0.029, "structure_from_learned_potential": {"lattice_angstrom": [[12.065, 0.0, 0.0], [0.0, 12.065, 0.0], [0.0, 0.0, 12.065]], "sites_fractional": [["Si", 0.7095, 0.9022, 0.5177], ["O", 0.9961, 0.1769, 0.2726], ["O", 0.1552, 0.8492, 0.864], ["Sr", 0.7774, 0.4882, 0.4407], ["Sr", 0.873, 0.0724, 0.5843], ["Sr", 0.9834, 0.3228, 0.663], ["Sr", 0.4088, 0.224, 0.9073], ["Sr", 0.3169, 0.4117, 0.3871], ["O", 0.0059, 0.3418, 0.0054], ["O", 0.7834, 0.0782, 0.0653], ["O", 0.2044, 0.0915, 0.1081], ["Sr", 0.5735, 0.8976, 0.2781], ["O", 0.2433, 0.4557, 0.2114], ["Sr", 0.356, 0.4673, 0.0478], ["O", 0.4434, 0.0547, 0.9989], ["Sr", 0.8529, 0.6623, 0.9739], ["Sr", 0.3817, 0.1084, 0.1929], ["O", 0.6783, 0.6152, 0.8508], ["Si", 0.3211, 0.1276, 0.6775], ["Sr", 0.1617, 0.2787, 0.1838], ["O", 0.9682, 0.0252, 0.9748], ["O", 0.0342, 0.9768, 0.6355], ["Sr", 0.4817, 0.137, 0.453], ["O", 0.3612, 0.754, 0.5665], ["Sr", 0.9098, 0.4384, 0.1637], ["Si", 0.9525, 0.2745, 0.3579], ["Sr", 0.8578, 0.2106, 0.9227], ["O", 0.9073, 0.6617, 0.4251], ["Sr", 0.3489, 0.8855, 0.9477], ["Si", 0.1138, 0.3938, 0.937], ["Si", 0.2608, 0.6612, 0.5795], ["O", 0.2254, 0.2166, 0.6422], ["Sr", 0.8, 0.6363, 0.6794], ["O", 0.3253, 0.6855, 0.0734], ["Si", 0.5447, 0.4189, 0.5239], ["Si", 0.6535, 0.6028, 0.1715], ["O", 0.6013, 0.1284, 0.2604], ["Sr", 0.8464, 0.7461, 0.261], ["O", 0.8087, 0.8775, 0.9563], ["O", 0.4151, 0.7325, 0.2769], ["Sr", 0.0684, 0.998, 0.2025], ["O", 0.4364, 0.4457, 0.8594], ["O", 0.6649, 0.2571, 0.8954], ["O", 0.2931, 0.2171, 0.3473], ["O", 0.4948, 0.8226, 0.0969], ["Sr", 0.1265, 0.6464, 0.8219], ["Sr", 0.2067, 0.8993, 0.6847], ["Sr", 0.5102, 0.6488, 0.4314], ["O", 0.2552, 0.5873, 0.4674], ["O", 0.5201, 0.4432, 0.39], ["Sr", 0.6216, 0.7939, 0.9399], ["Sr", 0.9863, 0.8334, 0.4994], ["Sr", 0.2947, 0.8494, 0.3925], ["O", 0.443, 0.1824, 0.697], ["O", 0.8229, 0.3036, 0.3214], ["Sr", 0.614, 0.4399, 0.9459], ["Sr", 0.2956, 0.3939, 0.7258], ["O", 0.9007, 0.4797, 0.5919], ["O", 0.0218, 0.3888, 0.3366], ["O", 0.606, 0.8196, 0.4902], ["O", 0.7775, 0.9319, 0.402], ["O", 0.1172, 0.9292, 0.3768], ["O", 0.5193, 0.6004, 0.1325], ["O", 0.2188, 0.3071, 0.9569], ["O", 0.6154, 0.5289, 0.5695], ["O", 0.3313, 0.0335, 0.5774], ["Sr", 0.1537, 0.6159, 0.1562], ["O", 0.6182, 0.3064, 0.5269], ["Sr", 0.0468, 0.5474, 0.4757], ["Si", 0.8608, 0.9704, 0.0388], ["O", 0.4246, 0.4183, 0.5805], ["Sr", 0.6059, 0.3338, 0.2492], ["O", 0.14, 0.7242, 0.5896], ["Sr", 0.6484, 0.2106, 0.7024], ["O", 0.6546, 0.0194, 0.569], ["O", 0.1487, 0.5163, 0.983], ["O", 0.4209, 0.9819, 0.3454], ["Sr", 0.9559, 0.8893, 0.8069], ["O", 0.2797, 0.5928, 0.694], ["O", 0.8524, 0.1922, 0.7307], ["Sr", 0.603, 0.1423, 0.0491], ["O", 0.9685, 0.223, 0.4816], ["O", 0.4731, 0.8053, 0.8082], ["O", 0.6711, 0.6213, 0.3032], ["O", 0.7994, 0.8561, 0.6085], ["Sr", 0.7956, 0.0909, 0.2725], ["O", 0.7077, 0.4837, 0.1322], ["O", 0.4874, 0.3094, 0.0889], ["Si", 0.434, 0.7134, 0.1453], ["O", 0.9388, 0.6943, 0.8026], ["O", 0.7089, 0.7075, 0.11], ["Sr", 0.1616, 0.1158, 0.4661], ["O", 0.889, 0.9213, 0.1617], ["O", 0.2887, 0.0623, 0.7918], ["Sr", 0.4871, 0.6061, 0.7447], ["O", 0.9556, 0.6228, 0.1447], ["Sr", 0.4875, 0.9029, 0.6426], ["Sr", 0.1472, 0.0995, 0.9274], ["O", 0.0936, 0.4072, 0.8046]]}, "structure_after_r2scan": {"lattice_angstrom": [[12.296, -0.063, 0.139], [-0.063, 11.646, -0.442], [0.139, -0.442, 12.059]], "sites_fractional": [["Si", 0.7104, 0.8925, 0.518], ["O", 0.9762, 0.1137, 0.3337], ["O", 0.1567, 0.8568, 0.9071], ["Sr", 0.7938, 0.4846, 0.4138], ["Sr", 0.8832, 0.0973, 0.5372], ["Sr", 0.973, 0.3542, 0.6601], ["Sr", 0.4031, 0.2204, 0.9071], ["Sr", 0.3411, 0.4613, 0.3946], ["O", 0.9745, 0.3731, 0.9751], ["O", 0.7814, 0.1276, 0.0698], ["O", 0.177, 0.0959, 0.1633], ["Sr", 0.5466, 0.9302, 0.3084], ["O", 0.2054, 0.5093, 0.2641], ["Sr", 0.325, 0.4857, 0.0276], ["O", 0.3951, 0.0419, 0.9951], ["Sr", 0.9744, 0.8063, 0.9763], ["Sr", 0.3689, 0.1085, 0.1911], ["O", 0.6644, 0.5687, 0.8369], ["Si", 0.3206, 0.0963, 0.6757], ["Sr", 0.1871, 0.3095, 0.1858], ["O", 0.947, 0.0314, 0.9458], ["O", 0.9885, 0.957, 0.6124], ["Sr", 0.4433, 0.1896, 0.4701], ["O", 0.3711, 0.6682, 0.5326], ["Sr", 0.9571, 0.5263, 0.1384], ["Si", 0.9628, 0.2531, 0.3624], ["Sr", 0.8367, 0.2391, 0.917], ["O", 0.9355, 0.611, 0.3406], ["Sr", 0.356, 0.8442, 0.945], ["Si", 0.0966, 0.4056, 0.9332], ["Si", 0.2631, 0.6318, 0.6045], ["O", 0.2771, 0.1851, 0.5891], ["Sr", 0.7914, 0.6214, 0.6894], ["O", 0.3584, 0.6929, 0.0839], ["Si", 0.5645, 0.4143, 0.522], ["Si", 0.6833, 0.5857, 0.1641], ["O", 0.5797, 0.1128, 0.2271], ["Sr", 0.8482, 0.7683, 0.26], ["O", 0.7564, 0.9298, 0.9468], ["O", 0.4418, 0.7353, 0.2856], ["Sr", 0.0552, 0.9554, 0.221], ["O", 0.4219, 0.4301, 0.8572], ["O", 0.6239, 0.2236, 0.8999], ["O", 0.3099, 0.2624, 0.3431], ["O", 0.5286, 0.8372, 0.1116], ["Sr", 0.1077, 0.6377, 0.8071], ["Sr", 0.1418, 0.915, 0.7187], ["Sr", 0.551, 0.6566, 0.4343], ["O", 0.2153, 0.5076, 0.5528], ["O", 0.5438, 0.4353, 0.3894], ["Sr", 0.6545, 0.7445, 0.9521], ["Sr", 0.9946, 0.7692, 0.5056], ["Sr", 0.303, 0.8447, 0.4464], ["O", 0.4506, 0.1253, 0.6961], ["O", 0.8334, 0.2718, 0.3875], ["Sr", 0.5965, 0.4269, 0.9499], ["Sr", 0.2876, 0.3847, 0.7035], ["O", 0.9159, 0.5142, 0.5716], ["O", 0.0067, 0.3408, 0.2732], ["O", 0.5831, 0.8551, 0.4948], ["O", 0.7606, 0.9442, 0.4035], ["O", 0.1305, 0.8498, 0.3639], ["O", 0.5564, 0.6125, 0.1171], ["O", 0.1879, 0.3156, 0.9727], ["O", 0.6357, 0.5276, 0.5678], ["O", 0.3146, 0.9614, 0.6255], ["Sr", 0.185, 0.696, 0.2098], ["O", 0.6198, 0.2906, 0.5299], ["Sr", 0.0662, 0.4914, 0.4211], ["Si", 0.8402, 0.0089, 0.0259], ["O", 0.4441, 0.4135, 0.5806], ["Sr", 0.5655, 0.3202, 0.2158], ["O", 0.1672, 0.7289, 0.6032], ["Sr", 0.6486, 0.1983, 0.6989], ["O", 0.7055, 0.9951, 0.6208], ["O", 0.1256, 0.5355, 0.9913], ["O", 0.3786, 0.0134, 0.3703], ["Sr", 0.8516, 0.9278, 0.7513], ["O", 0.2916, 0.6137, 0.7333], ["O", 0.8462, 0.2088, 0.7161], ["Sr", 0.5926, 0.054, 0.018], ["O", 0.033, 0.2742, 0.4775], ["O", 0.5119, 0.7928, 0.8228], ["O", 0.6902, 0.6321, 0.2934], ["O", 0.7817, 0.7871, 0.5587], ["Sr", 0.7754, 0.1037, 0.268], ["O", 0.7, 0.4488, 0.1391], ["O", 0.4168, 0.3207, 0.0975], ["Si", 0.4683, 0.7219, 0.1527], ["O", 0.933, 0.7432, 0.7863], ["O", 0.7734, 0.6567, 0.0954], ["Sr", 0.1845, 0.1247, 0.4177], ["O", 0.8708, 0.9415, 0.1346], ["O", 0.2486, 0.1085, 0.7898], ["Sr", 0.4936, 0.585, 0.7398], ["O", 0.0144, 0.7376, 0.145], ["Sr", 0.5043, 0.9147, 0.6792], ["Sr", 0.1546, 0.0813, 0.9665], ["O", 0.1041, 0.4185, 0.7983]]}, "run_times": ["r²SCAN and HSE06 on the channel in our DFT code, 2 runs (3 to 12 atoms): 8 to 30 s each on 16 vCPUs (AMD EPYC, Intel Xeon).", "melt and quench of the film with PET-MAD, 16 runs (122 atoms): 2,081 to 2,317 s each on 4 vCPUs (AMD EPYC).", "relaxation of the sheet on the film with PET-MAD and D3, 16 runs (158 atoms): 270 to 605 s each on 4 vCPUs (AMD EPYC, Intel Xeon).", "r²SCAN+rVV10 relaxation of the stack in our DFT code, 16 runs (158 atoms): 66 to 121 s each on 16 vCPUs (AMD EPYC, Intel Xeon).", "melt, quench and vibrations of the glass with PET-MAD, on its energy's gradient, 6 runs (99 atoms): 2,998 to 3,094 s each on 4 vCPUs (AMD EPYC).", "r²SCAN relaxation of the glass in our DFT code, 6 runs (99 atoms): 210 to 465 s each on 16 vCPUs (AMD EPYC, Intel Xeon).", "levels of the glass in our DFT code, once with HSE06 and twice with dielectric-dependent PBE0, 6 runs (99 atoms): 215 to 635 s each on 16 vCPUs (AMD EPYC, Intel Xeon)."]}